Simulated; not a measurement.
{"formula": "C4H12CuN2O6", "space_group": "C2/c", "property": "Bader charges", "method": {"name": "r²SCAN+rVV10, with Bader's analysis of the density", "program": "our DFT code", "known_error": "In our tests on over 100 crystals, our DFT code's and VASP's mean charges of an element differed by 0.01 e in the median, and by about 0.3 e at most, in perchlorates, where our DFT code's match a calculation with all the electrons."}, "notes": ["Sites are numbered by element in the order of the structure's list, and are given only where an element's atoms differ by 0.05 e or more.", "A Bader charge is not an oxidation state: in a salt it's usually smaller, and in an alloy it also counts how the atoms share the space.", "Our own script averages the atoms' charges, and gives any maximum of the density on a bond between two like atoms of a non-metal or metalloid to those atoms.", "The remaining notes are on the crystal's structure and ground state.", "r²SCAN binds monovalent Cu in oxides too weakly against divalent Cu and the metal, by about 0.1 eV for each Cu atom in our test against measurement. So it makes Cu₂O unstable against CuO and Cu, though the real one is stable.", "Without a U, the gap in r²SCAN+rVV10 of a compound with moments on an open d shell can be several times too narrow.", "r²SCAN+rVV10 can choose the wrong magnetic order, or give one to a crystal that really has none."], "values": {"mean_charges_e": {"N": -1.18, "H": 0.35, "Cu": 1.18, "C": 1.11, "O": -1.24}, "charges_of_unlike_sites_e": {"H1": 0.06, "H2": 0.46, "H3": 0.44, "H4": 0.63, "H5": 0.44, "H6": 0.07, "C1": 0.5, "C2": 1.72, "O1": -1.29, "O2": -1.24, "O3": -1.2}, "mean_basin_volumes_Å3": {"N": 14.4, "H": 3.7, "Cu": 10.0, "C": 6.0, "O": 14.8}}, "structure": {"cell": {"a": 13.846, "b": 5.43, "c": 11.295, "beta": 111.67}, "sites": [["N", "8f", 0.1243, 0.0823, 0.8854], ["H", "8f", 0.0409, 0.2875, 0.1381], ["H", "8f", 0.0581, 0.1404, 0.8967], ["H", "8f", 0.1157, 0.114, 0.7931], ["H", "8f", 0.1503, 0.0152, 0.1363], ["H", "8f", 0.1335, 0.1018, 0.4044], ["H", "8f", 0.1409, 0.4249, 0.2688], ["Cu", "4c", 0.25, 0.25, 0], ["C", "8f", 0.1212, 0.3549, 0.1719], ["C", "8f", 0.1227, 0.4274, 0.5882], ["O", "8f", 0.0774, 0.2346, 0.6029], ["O", "8f", 0.1657, 0.4458, 0.5077], ["O", "8f", 0.191, 0.1663, 0.1702]], "relaxed_in": "r²SCAN+rVV10", "starting_structure": "a measured one from the Crystallography Open Database"}, "ground_state": {"method": "r²SCAN+rVV10", "program": "our DFT code", "energy_above_hull_meV_per_atom": 125, "magnetic_order": "antiferromagnetic"}, "notes_on_the_results": {"notes": ["The remaining notes are on the crystal's structure and ground state.", "Its volume ends 7% smaller than in the measured structure from which it began. The calculation leaves out thermal and zero-point expansion."]}, "run_times": {"this_property": ["Our DFT code, r²SCAN+rVV10 single point with Bader charges (100 atoms, 60 k-points, spin-polarised): 1.8 min on 16 vCPUs (AMD EPYC)."]}}